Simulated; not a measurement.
{"formula": "La2YIn", "space_group": "P4/mmm", "property": "plasma frequency and Fermi velocity", "method": {"name": "r²SCAN", "program": "The DFT code and BoltzTraP2 26.3.1", "known_error": "In our tests on 28 metals, its plasma frequencies missed the measured ones by 13% in the median and were mostly too high, most of all in the magnets Fe and FeSn, at 1.7 and 2.6 times the measured."}, "notes": ["BoltzTraP2 interpolated the bands from 396 irreducible k-points. The sums over the Fermi surface are at 300 K, without spin–orbit coupling. The plasma frequency is Drude's, unscreened. All electrons are taken to have one mean free path λ, which isn't calculated. Correlations that make electrons heavier are left out."], "values": {"plasma_frequency_eV": 3.15, "rms_fermi_velocity_1e5_m_per_s": 3.5, "resistivity_times_mean_free_path_1e-16_ohm_m2": 18.2, "lowest_plasma_frequency_eV": 2.98, "highest_plasma_frequency_eV": 3.23, "resistivity_times_mean_free_path_along_best_axis_1e-16_ohm_m2": 18.0, "resistivity_times_mean_free_path_along_worst_axis_1e-16_ohm_m2": 18.6}, "structure": {"cell": {"a": 4.894, "c": 5.224}, "sites": [["La", "2e", 0, 0.5, 0.5], ["Y", "1a", 0, 0, 0], ["In", "1c", 0.5, 0.5, 0]], "relaxed_in": "r²SCAN", "starting_structure": "a calculated one from the Alexandria database"}, "ground_state": {"method": "r²SCAN", "program": "dft", "energy_above_hull_meV_per_atom": 26, "magnetic_order": "none"}, "notes_on_the_results": {"notes": ["The plasma frequency is 3.23 eV in the ab plane and 2.98 along c, with a root mean square of 3.15. On their own k-mesh, these sums have 0.97 states per eV and atom at the Fermi level.", "The resistivity times λ is 18.0 × 10⁻¹⁶ Ω m² in the ab plane and 18.6 along c, with a harmonic mean of 18.2."]}, "run_times": {"this_property": ["r²SCAN single point with band energies, 5 runs (4 atoms, 320 k-points): from 9 s (bands at 70 k-points) to 18 s (bands at 396 k-points) on 4 vCPUs (AMD EPYC), summing to 71 s.", "BoltzTraP2, band interpolation and Boltzmann transport, 3 runs (4 atoms, 4 bands): from 4 s (70 irreducible k-points) to 5 s (396 irreducible k-points) on 4 vCPUs (AMD EPYC), summing to 13 s.", "Together these used 5.6 vCPU-minutes."]}}